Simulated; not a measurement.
{"formula": "C14H14F6N2O6S2", "space_group": "P-1", "property": "effective masses", "method": {"name": "r²SCAN+rVV10 without spin–orbit coupling or phonons, as the bare bands' conductivity masses, averaged over each edge's carriers at 300 K", "program": "The DFT code and BoltzTraP2 26.3.1"}, "notes": ["A carrier's mass is the harmonic mean over directions.", "The distance to the next band is the least at one k-point, among the states within 0.1 eV of the edge.", "A density-of-states mass gives the effective density of states at 300 K, and can lie under the conductivity mass where a band isn't parabolic.", "Values are capped at 50 mₑ. A heavier mass is only rough, and the interpolation's noise can make it far too light.", "Coordinates of k are in the reciprocal axes of the conventional cell.", "The remaining notes are on the crystal's structure and ground state.", "In a crystal of molecules, the gap in r²SCAN+rVV10 was typically 35 to 45% narrower than by G₀W₀ in our tests."], "structure": {"cell": {"a": 6.672, "b": 7.996, "c": 8.687, "alpha": 78.92, "beta": 90.64, "gamma": 78.21}, "sites": [["C", "2i", 0.0066, 0.0651, 0.2789], ["C", "2i", 0.0665, 0.9504, 0.5693], ["C", "2i", 0.1235, 0.845, 0.8467], ["C", "2i", 0.1229, 0.3907, 0.7513], ["C", "2i", 0.2692, 0.8706, 0.5523], ["C", "2i", 0.3957, 0.7809, 0.6821], ["C", "2i", 0.3872, 0.3063, 0.3257], ["H", "2i", 0.0773, 0.8296, 0.9665], ["H", "2i", 0.1615, 0.0078, 0.2548], ["H", "2i", 0.3363, 0.8765, 0.4392], ["H", "2i", 0.2949, 0.2857, 0.2294], ["H", "2i", 0.3286, 0.2575, 0.4382], ["H", "2i", 0.4103, 0.7099, 0.924], ["H", "2i", 0.3756, 0.4469, 0.3121], ["O", "2i", 0.274, 0.1339, 0.9815], ["O", "2i", 0.4283, 0.1398, 0.7255], ["O", "2i", 0.4816, 0.3483, 0.8869], ["N", "2i", 0.3172, 0.7712, 0.8245], ["S", "2i", 0.3527, 0.2332, 0.8472], ["F", "2i", -0.016, 0.3088, 0.7042], ["F", "2i", 0.0343, 0.4876, 0.8516], ["F", "2i", 0.1707, 0.4979, 0.6253]], "relaxed_in": "r²SCAN+rVV10", "starting_structure": "a measured one from the Crystallography Open Database"}, "values": {"electron_mass_mₑ": 37, "electron_masses_by_direction_mₑ": {"at 14° from c": 19, "at 15° from the normal to the bc plane": "over 50", "at 13° from b": "over 50"}, "electron_density_of_states_mass_mₑ": 14, "effective_density_of_conduction_states_at_300_K_per_cm3": 1.3e+21, "conduction_bottom_at": "zone-boundary point k = (0.5, 0, −0.5)", "distance_to_the_next_conduction_band_eV": 1.42, "hole_mass_mₑ": 10, "hole_masses_by_direction_mₑ": {"at 11° from b": 6.3, "at 18° from the normal to the ab plane": 11, "at 15° from the normal to the bc plane": 24}, "hole_density_of_states_mass_mₑ": 9.5, "effective_density_of_valence_states_at_300_K_per_cm3": 7.3e+20, "valence_top_at": "zone-boundary point k = (0.5, 0, −0.5)", "distance_to_the_next_valence_band_eV": 0.0}, "ground_state": {"method": "r²SCAN+rVV10", "program": "dft", "energy_above_hull_meV_per_atom": 247, "magnetic_order": "none"}, "notes_on_the_results": {"notes": ["Electrons, whose edge lies at the zone-boundary point k = (0.5, 0, −0.5): 19.4 mₑ at 14° from c, 51 at 15° from the normal to the bc plane and 99 at 13° from b, with a harmonic mean of 36.8. Their density-of-states mass, with all bands and valleys, is 13.9 mₑ. At the edge's own wavevector, the next band lies 1.69 eV higher. Among the states within 0.1 eV of the edge, that vertical distance falls to about 1.42 eV.", "The remaining notes are on the crystal's structure and ground state.", "Its volume ends 7% smaller than in the measured structure from which it began. The calculation leaves out thermal and zero-point expansion."], "on_the_method": {"known_error": "We have no test on crystals of molecules or on bands as narrow as its electrons' and holes', whose masses depend strongly on the functional, and whose real carriers often hop as small polarons."}}, "run_times": {"this_property": ["r²SCAN+rVV10 single point with band energies, 5 runs (44 atoms, 24 k-points): from 10 s (bands at 62 k-points) to 52 s (bands at 293 k-points) on 16 vCPUs, summing to 2.6 min.", "BoltzTraP2, band interpolation and Boltzmann transport (44 atoms, 4 bands, 390 irreducible k-points): 4 s on 4 vCPUs (Intel Xeon).", "Together these used 43 vCPU-minutes."]}}